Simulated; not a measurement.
{"formula": "Ra2CdReO6", "space_group": "Fm-3m", "property": "band gap", "method": {"name": "HSE06, without phonons or spin–orbit coupling", "program": "dft", "known_error": "In our one test on a magnet of a 4d or 5d metal HSE06's gap was about 2 eV wider than the measured one, and in 44 magnetic insulators of 3d metals it missed by 0.7 eV on average."}, "notes": ["The least direct gap is taken within one spin.", "HSE06's band edges were sought on its k-mesh, at points where the ground state's bands lie at or near their edges, and where its own levels pointed to a narrower gap. So a place that symmetry doesn't fix is usually taken from those bands, and is only rough.", "HSE06 with spin–orbit coupling isn't set up here for magnets.", "Spin–orbit coupling, which is left out, may change this gap.", "An atomic sphere holds only a third to three quarters of a 4d or 5d ion's spin.", "Coordinates of k are in the reciprocal axes of the conventional cell.", "The remaining notes are on the crystal's structure and ground state.", "Nearly all the compounds of Ra from which the hull is built are copies of like elements' compounds, so a missing competing phase is likelier than usual.", "The magnetic orders were compared without spin–orbit coupling, which is strong on Re, and can change which is lowest.", "r²SCAN can choose the wrong magnetic order, or give one to a crystal that really has none."], "caution": "Some of these results are doubtful; see the notes after them.", "values": {"band_gap_eV": 1.26, "gap_type": "indirect", "valence_top_at": "Γ", "conduction_bottom_at": "near k = (0.64, 0.36, 0.36)", "least_direct_gap_eV": 1.37, "least_direct_gap_at": "near k = (0.53, 0.31, 0.31)", "band_gap_with_spin_orbit_eV": null, "sizes_of_the_largest_moments_within_atomic_spheres_μB": {"Re": 0.45}}, "structure": {"cell": {"a": 8.435}, "sites": [["Ra", "8c", 0.25, 0.25, 0.25], ["Cd", "4a", 0, 0, 0], ["Re", "4b", 0.5, 0.5, 0.5], ["O", "24e", 0.2718, 0, 0]], "relaxed_in": "r²SCAN", "starting_structure": "a guess, made by putting other elements into another crystal's structure, with its cell estimated from like compounds, by learned potentials and a fit to DFT's volumes"}, "ground_state": {"method": "r²SCAN", "program": "dft", "energy_above_hull_meV_per_atom": 0, "band_gap_eV": 0.07, "band_gap_with_spin_orbit_eV": 0.0, "magnetic_order": "ferromagnetic"}, "notes_on_the_results": {"notes": ["Both edges belong to the majority spin.", "HSE06 can hold up moments and open a false gap in a compound of a 4d or 5d metal that is really a metal, as many ruthenates and molybdates are.", "The remaining notes are on the crystal's structure and ground state.", "A distortion to a lower symmetry strains the crystal by up to 0.4% and shifts atoms by up to 0.02 Å, which is averaged out in the structure that is given."]}, "run_times": {"this_property": ["HSE06 single point with band energies, 2 runs (10 atoms, 4×4×4 k-mesh, spin-polarised): 45 s (bands at 2 k-points) and 69 s (bands at 10 k-points) on 16 vCPUs (Intel Xeon)."]}}